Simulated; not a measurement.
{"formula": "C4H4AgF4N2NbO", "space_group": "Cmce", "property": "electronic permittivity and Born charges", "method": {"name": "HSE06 perturbation theory, with the ions held, on the structure from r²SCAN+rVV10", "program": "dft", "known_error": "In our tests of HSE06 on 19 crystals without moments, the electronic permittivity was typically 2% from the measured one, and at worst 35% too low, but no tested crystal was molecular or hydrogen-bonded."}, "notes": ["The indices and the reflectance, at normal incidence, hold well below the gap and above the vibrations, and the polarisability is by Clausius and Mossotti's relation. A single permittivity is a mean over directions, and the single index and the reflectance follow from the mean electronic permittivity. The principal indices are listed lowest first, and the birefringence is their spread.", "Tensors have x along a and y in the plane of a and b, and a Born tensor is that of the atom at its site's listed position, with a row for each direction of the field. An element's sites are numbered in the structure's order.", "The structure's stability wasn't tested in HSE06.", "The remaining notes are on the crystal's structure and ground state.", "r²SCAN+rVV10 puts Cu's and Ag's filled d levels too high, so such a compound's gap is typically 0.6 to 1.1 eV too narrow, and can close."], "structure": {"cell": {"a": 14.135, "b": 7.685, "c": 14.794}, "sites": [["Ag", "8f", 0, 0.2295, 0.0267], ["Nb", "8f", 0, 0.038, 0.7434], ["C", "16g", 0.1899, 0.2252, 0.4315], ["C", "16g", 0.2132, 0.2149, 0.0816], ["O", "8f", 0, 0.2326, 0.2191], ["N", "16g", 0.153, 0.2399, 0.013], ["H", "16g", 0.1414, 0.2043, 0.3761], ["H", "16g", 0.184, 0.1856, 0.1476], ["F", "8f", 0, 0.0449, 0.3801], ["F", "8f", 0, 0.0654, 0.8734], ["F", "16g", 0.135, 0.0086, 0.7444]], "relaxed_in": "r²SCAN+rVV10", "starting_structure": "a measured one from the Crystallography Open Database"}, "values": {"electronic_permittivity": 2.75, "refractive_index": 1.66, "principal_refractive_indices": [1.612, 1.65, 1.709], "birefringence": 0.098, "reflectance_below_the_gap": 0.061, "electronic_polarisability_Å3_per_formula_unit": 17.6, "electronic_permittivity_tensor": [[2.92, 0, 0], [0, 2.6, 0], [0, 0, 2.72]], "born_charges_e": [{"site": "Ag", "mean": 1.14, "tensor": [[1.02, 0, 0], [0, 1.06, 0.1], [0, -0.01, 1.34]]}, {"site": "Nb", "mean": 5.84, "tensor": [[4.67, 0, 0], [0, 7.41, -0.7], [0, 0.02, 5.44]]}, {"site": "C1", "mean": 0.07, "tensor": [[0.17, -0.04, -0.1], [0.11, 0.09, -0.04], [0.62, -0.05, -0.04]]}, {"site": "C2", "mean": 0.05, "tensor": [[-0.02, -0.04, 0.09], [0.12, 0.1, 0.04], [-0.61, 0, 0.07]]}, {"site": "O", "mean": -2.4, "tensor": [[-0.78, 0, 0], [0, -5.2, -0.08], [0, -0.19, -1.23]]}, {"site": "N", "mean": -0.27, "tensor": [[-0.38, -0.01, 0.05], [-0.01, -0.34, -0.09], [0.08, -0.06, -0.1]]}, {"site": "H1", "mean": 0.17, "tensor": [[0.16, 0.04, 0.07], [0.02, 0.19, 0.01], [0.04, 0.03, 0.15]]}, {"site": "H2", "mean": 0.18, "tensor": [[0.15, 0.03, -0.09], [-0.01, 0.18, -0.03], [-0.04, -0.04, 0.21]]}, {"site": "F1", "mean": -1.29, "tensor": [[-0.72, 0, 0], [0, -1.1, -0.42], [0, -0.5, -2.05]]}, {"site": "F2", "mean": -1.34, "tensor": [[-0.65, 0, 0], [0, -0.97, -0.07], [0, -0.15, -2.4]]}, {"site": "F3", "mean": -1.18, "tensor": [[-1.85, 0.2, -0.02], [0.29, -0.82, 0.06], [-0.04, 0.01, -0.85]]}]}, "ground_state": {"method": "r²SCAN+rVV10", "program": "dft", "energy_above_hull_meV_per_atom": 202, "magnetic_order": "none"}, "run_times": {"this_property": ["HSE06 single point (68 atoms, 12 k-points): 1.7 min on 16 vCPUs (Intel Xeon).", "HSE06 DFPT permittivity and Born charges with their ground state (68 atoms, 12 k-points, further k-points of its own for the field's response): 9.9 min on 32 vCPUs (Intel Xeon).", "Together these used 5.7 vCPU-hours."]}}